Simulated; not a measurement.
{"formula": "Tl4ThTe4", "space_group": "C2/m", "property": "lattice thermal conductivity", "of": {"temperature_K": 600}, "method": {"name": "the phonons' Boltzmann equation with three-phonon, four-phonon and isotope scattering, and wave-like tunnelling between branches, on forces from r²SCAN+rVV10", "program": "The DFT code, phono3py 4.13 and FourPhonon 1.3, with our own scripts for the force constants", "known_error": "In our tests near 300 K, some in PBEsol, crystals that were too anharmonic for this method or had imaginary modes came out at 0.3 to 4 times the measured value."}, "notes": ["The crystal is taken as perfectly ordered, and any mixing of its elements on one kind of site, as in a solid solution, would usually lower the conductivity, and greatly if their masses differ widely.", "An element's sites are numbered in the order in which the structure lists them.", "Wavevectors q are in the reciprocal axes of the conventional cell.", "The vibrations are calculated without spin–orbit coupling, which can shift them with such heavy atoms.", "The remaining notes are on the crystal's structure and ground state.", "The gap in r²SCAN+rVV10 is typically 20 to 30% too narrow, by our tests.", "With spin–orbit coupling a gap in r²SCAN+rVV10 is usually too narrow, so it needn't be nearer the real one than the gap without."], "caution": "Some of these results are doubtful; see the notes after them.", "values": {"conductivity_W_per_m_K": null}, "structure": {"cell": {"a": 14.793, "b": 4.615, "c": 10.99, "beta": 119.44}, "sites": [["Tl", "4i", 0.1892, 0, 0.7507], ["Tl", "4i", 0.4244, 0, 0.5953], ["Th", "2a", 0, 0, 0], ["Te", "4i", 0.1755, 0, 0.3093], ["Te", "4i", 0.3852, 0, 0.0658]], "relaxed_in": "r²SCAN+rVV10", "starting_structure": "a calculated one from the Alexandria database"}, "ground_state": {"method": "r²SCAN+rVV10", "program": "dft", "energy_above_hull_meV_per_atom": 11, "magnetic_order": "none"}, "notes_on_the_results": {"notes": ["The conductivity isn't settled, since in displacements as large as thermal motion's at 600 K the cubic forces are 36.1% of the harmonic ones, and we trust force constants of the lattice at rest only up to 30%. The fitted force constants give no imaginary phonon.", "Its phonons' widths are on average 13.7% of their frequencies, where we trust this perturbation theory only up to 8%. Without four-phonon scattering, whose calculated rates are unsure once they are so high, the mean width would be 8.3%. The solution itself came to 0.26 W/(m K), as a mean over directions. That and the figures below may be far off, and count as no values. In our tests, crystals that were too anharmonic mostly came out at 0.4 to 0.9 times their measured conductivities, but CuI at 4 times. The force constants were fitted to the forces in 158 randomly displaced supercells, with Born charges found by perturbation theory with r²SCAN.", "By direction, the solution came to 0.22 W/(m K) along a, 0.31 along b and 0.24 along c, and its principal values are 0.22, 0.26 and 0.31. The lowest lies 14° from a.", "The heat capacity is 1.14 MJ/(m³ K). In displacements as large as classical thermal motion's, the cubic forces are 36% of the harmonic ones. The strongest bonds set that figure, which says little of a loosely held atom. Over all the modes, most of which carry little heat, the phonons' widths are on average 13.7% of their frequencies, and would be 8.3% without four-phonon scattering. Four-phonon collisions make 25% of the scattering of those that carry the heat.", "Half of the heat is carried by phonons below 15 cm⁻¹, and nine tenths below 85, in a spectrum that reaches 150. Half is carried by free paths of over 6.0 nm, in modes that hold 0.79% of the heat capacity. Half is carried by phonons that are faster than 1.0 km/s, and half by those that live longer than 5.1 ps. These medians follow whichever modes still carry the heat, so more scattering can raise them.", "By frequency, in steps of 20 cm⁻¹ from zero, the shares of the heat are 66, 16, 5, 3, 2 and 4%, with 5% above 120. By branch, counted from the lowest at each wavevector, the first 6 carry 33, 24, 18, 2, 2 and 1%, and the other 21 together 20%.", "These are the 8 modes with the largest shares of the heat on this mesh of 1,050 wavevectors, each with its number of equivalent wavevectors, its frequency, speed and lifetime, and their joint share: branch 1 at q = (1/5, 0, −1/7), ×2, 4 cm⁻¹, 1.3 km/s, 76 ps, 3.6%; branch 1 at q = (1/5, 0, 0), ×2, 7 cm⁻¹, 1.8 km/s, 27 ps, 2.5%; branch 3 at q = (0, 1/15, 0), ×2, 11 cm⁻¹, 2.2 km/s, 15 ps, 2.1%; branch 2 at q = (1/5, 1/15, −1/7), ×4, 7 cm⁻¹, 0.99 km/s, 43 ps, 2.1%; branch 2 at q = (0, 0, 1/7), ×2, 5 cm⁻¹, 1.6 km/s, 28 ps, 1.9%; branch 3 at q = (0, 1/15, 1/7), ×4, 14 cm⁻¹, 1.8 km/s, 12 ps, 1.9%; branch 1 at q = (0, 1/15, 0), ×2, 5 cm⁻¹, 1.0 km/s, 50 ps, 1.5%; branch 3 at q = (1/5, 0, 0), ×2, 10 cm⁻¹, 2.4 km/s, 9.0 ps, 1.5%. The modes nearest Γ also stand for the longer waves that the mesh misses, so their shares, and those of the lowest frequencies, depend on the mesh. The four-phonon rates are sampled at random, so the lifetime and share of a mode that is scattered mostly that way can be far off.", "It would be 21% higher without four-phonon scattering, the same with one isotope of each element, and the same by relaxation times, which treat every collision as resisting the flow. Tunnelling between modes gives 41% of it, or 0.11 W/(m K), which is left out of the shares of the heat above. Our own correction for the longest sound waves, which phono3py's mesh samples poorly, gives 8% of the conductivity. In grains of 100 nm, whose walls scatter every phonon, it is 0.24 W/(m K), or 92% as much. That includes 0.11 W/(m K) of tunnelling, which was calculated again with the walls' scattering added to the modes' widths. Of the heat in those grains, tunnelling aside, half is carried below 16 cm⁻¹ and nine tenths below 97, and the lowest three branches carry 72%. With tunnelling, the conductivity within such a grain is 0.21 W/(m K) along a, 0.29 along b and 0.21 along c. Tunnelling isn't calculated again for the mean values without four-phonon scattering and with one isotope of each element, but is held at 0.11 W/(m K).", "By the fitted force constants, the lowest optical mode at Γ is 26 cm⁻¹, moving the atoms mostly along b, with 85% of its kinetic energy on Tl (45% on Tl2 and 39% on Tl1) and 15% on Te (15% on Te1); and the lowest mode of the waves that double the cell, at q = (1, 0, 1/2), is 11 cm⁻¹, with 51% of its kinetic energy on Tl (33% on Tl2 and 18% on Tl1), 34% on Te (21% on Te1 and 13% on Te2) and 16% on Th. Under 40 cm⁻¹ the fit can be off by tens of cm⁻¹, and can hide a weak instability. A mode can be low because its atoms are heavy, so these shares needn't show which atom is held most loosely.", "At 600 K its phonons are strongly damped. Heat then also shifts their frequencies, which is left out, and can change the value by a third or more.", "A separate calculation of its harmonic spectrum, by frozen waves, found no imaginary mode at its own wavevectors."]}, "run_times": {"this_property": ["Drawing of randomly displaced supercells: 1 s on 4 vCPUs (AMD EPYC).", "r²SCAN+rVV10 single point, 162 runs: from 9 s (27 atoms, 12 k-points) to 81 s (45 atoms, 18 k-points) on 16 vCPUs, summing to 63 min.", "r²SCAN DFPT permittivity and Born charges with their ground state (9 atoms, 81 k-points, further k-points of its own for the field's response): 94 s on 16 vCPUs (Intel Xeon).", "phono3py and FourPhonon, phonon Boltzmann transport with three-phonon scattering and randomly sampled four-phonon processes, after a fit of force constants to given forces (9 atoms, 1,050 three-phonon q-points): 5.9 min on 16 vCPUs (AMD EPYC).", "Together these used 19 vCPU-hours."]}}